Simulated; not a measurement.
{"formula": "Ni2Si", "space_group": "Pnma", "property": "relaxed structure and ground state", "method": {"name": "vdW-DF2", "program": "VASP 6.6.1", "in_general": "The crystal is relaxed with density functional theory in VASP, a plane-wave PAW code, using vdW-DF2, a nonlocal van der Waals functional, with spin. DFT starts from a learned potential's guess (PET-MAD or PET-OMat) where that lies near the starting structure, and from the starting structure too where the guess goes far. A few collinear magnetic orders are tried wherever a moment survives, and the relaxation keeps the starting symmetry unless such an order lowers it. All this is at 0 K, for perfectly ordered crystals, without zero-point energy, spin–orbit coupling or a Hubbard U. VASP gives the energies, forces and stresses, and our own optimiser moves the atoms and the cell, with the stress corrected for the finite cutoff."}, "structure": {"cell": {"a": 5.928, "b": 3.558, "c": 6.976}, "sites": [["Ni", "4c", 0.036, 0.25, 0.1631], ["Ni", "4c", 0.1398, 0.25, 0.5626], ["Si", "4c", 0.2512, 0.25, 0.8712]], "relaxed_in": "vdW-DF2", "starting_structure": "a measured one from the Crystallography Open Database", "before_relaxation": {"space_group": "Pnma", "cell": {"a": 4.99, "b": 3.72, "c": 7.06}, "sites": [["Ni", "4c", 0.042, 0.25, 0.203], ["Ni", "4c", 0.175, 0.25, 0.563], ["Si", "4c", 0.237, 0.25, 0.886]]}}, "values": {"volume_Å3_per_atom": 12.26, "density_g_per_cm3": 6.57, "formation_energy_eV_per_atom": -0.295, "band_gap_eV": 0.0, "magnetic_order": "none"}, "measured": ["Measured at an unlisted temperature: a = 4.990 Å, b = 3.720 Å and c = 7.060 Å (Toman, Acta Crystallographica 5, 329, 1952; COD 2310985). The relaxed volume is 12.3% larger. In the measured cell, the relaxed fractional coordinates put every atom within 0.29 Å of its measured place."], "notes_on_the_results": {"notes": ["Relaxed Ni₂Si: space group Pnma, 12 atoms in the primitive cell, 12.26 Å³ per atom, 6.57 g/cm³", "Neighbours: Ni1 has 5 Si (1 at 2.40, 2 at 2.47 and 2 at 2.62 Å) and 8 Ni at 2.71 to 2.92 Å. Ni2 has 4 Si (1 at 2.25, 2 at 2.32 and 1 at 2.35 Å) and 8 Ni at 2.58 to 2.85 Å [distorted cuboctahedron]. Si has 9 Ni at 2.25 to 2.62 Å. The shortest Si–Si distance is 3.41 Å.", "DFT ends in this structure from a learned potential's guess, which lay near the starting structure.", "Formation energy: −0.295 eV per atom, from ferromagnetic fcc Ni (space group Fm-3m) and Si (space group Fd-3m).", "Magnetism: no moments. No lower state came from starting with parallel spins.", "Band gap (vdW-DF2): none, so it is a metal. Its electrons could fill whole bands, but these overlap the next by at least 0.72 eV. The density of states at the Fermi level, averaged over about 0.1 eV, is 0.27 per eV per atom."]}, "run_times": {"this_calculation": ["VASP, vdW-DF2 single point, 5 runs (12 atoms): from 1.7 min (36 k-points, spin-polarised, light settings) to 5.3 min (168 k-points, spin-polarised, light settings) on 16 vCPUs, summing to 16 min.", "The learned potential PET-OMat, finite-difference Hessian to precondition DFT's relaxation, 3 runs (12 atoms): 9 to 13 s each on 4 vCPUs (AMD EPYC), summing to 32 s.", "VASP, vdW-DF2 relaxation, 3 runs (12 atoms): from 6.4 min (144 k-points, 5 steps) to 25 min (140 k-points, 13 steps) on 16 vCPUs (AMD EPYC), summing to 43 min.", "VASP, vdW-DF2 single point with band energies (12 atoms, 320 k-points, bands at 158 k-points): 6.5 min on 16 vCPUs (AMD EPYC).", "Together these used 17 vCPU-hours."]}}